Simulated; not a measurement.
{"formula": "Ti2Nb2Ni2C", "space_group": "I-4m2", "property": "electric field gradients and quadrupole couplings", "method": {"name": "r²SCAN", "program": "our DFT code", "known_error": "In our tests on 74 crystals, none a known magnet or with a U, 83 quadrupole couplings lay typically 10% from the measured ones, but small ones can be far off, and in four salts with nearly degenerate d orbitals Fe's Mössbauer splittings were mostly 1.6 to 3 times too large."}, "notes": ["The gradients are for atoms at rest. Vzz is the tensor's principal value of largest size. A coupling is the size of eQVzz/h, for the isotope's tabulated quadrupole moment Q (Stone, IAEA, INDC(NDS)-0833, 2021). A site's number counts its element's sites in the structure's order.", "The gradients are those of the magnetic state, whose order, uneven filling of the orbitals or slight distortion can give a site a gradient or an asymmetry that the structure's symmetry forbids. Where it makes a site's atoms differ, the largest is given. An NQR line leaves out the hyperfine field of that order, which would split it."], "caution": "Some of these results are doubtful; see the notes after them.", "values": {"sites": {"Ti1": {"Vzz_1e21_V_per_m2": -7.03, "asymmetry": 0.03, "isotope": "49Ti", "quadrupole_coupling_size_MHz": 42.0, "highest_NQR_line_MHz": 9.0}, "Ti2": {"Vzz_1e21_V_per_m2": -1.51, "asymmetry": 0.1, "isotope": "49Ti", "quadrupole_coupling_size_MHz": 9.03, "highest_NQR_line_MHz": 1.93}, "Nb1": {"Vzz_1e21_V_per_m2": -16.0, "asymmetry": 0.28, "Vzz_axis": "at right angles to c", "isotope": "93Nb", "quadrupole_coupling_size_MHz": 124, "highest_NQR_line_MHz": 20.5}, "Nb2": {"Vzz_1e21_V_per_m2": -11.8, "asymmetry": 0.39, "Vzz_axis": "at right angles to c", "isotope": "93Nb", "quadrupole_coupling_size_MHz": 91.2, "highest_NQR_line_MHz": 15.0}, "Nb3": {"Vzz_1e21_V_per_m2": -12.8, "asymmetry": 0.06, "Vzz_axis": "at 18° to its shortest bond (to C)", "isotope": "93Nb", "quadrupole_coupling_size_MHz": 99.1, "highest_NQR_line_MHz": 16.5}, "Ni1": {"Vzz_1e21_V_per_m2": -5.13, "asymmetry": 0.1, "isotope": "61Ni", "quadrupole_coupling_size_MHz": 20.1, "highest_NQR_line_MHz": 10.1}, "Ni2": {"Vzz_1e21_V_per_m2": -0.93, "asymmetry": 0.27, "isotope": "61Ni", "quadrupole_coupling_size_MHz": 3.63, "highest_NQR_line_MHz": 1.84}, "C": {"Vzz_1e21_V_per_m2": -0.25, "asymmetry": 0.58}}}, "structure": {"cell": {"a": 8.16, "c": 11.458}, "sites": [["Ti", "8g", 0.1878, 0.1878, 0], ["Ti", "8i", 0.2433, 0, 0.3677], ["Nb", "4e", 0, 0, 0.1782], ["Nb", "4f", 0, 0.5, 0.0617], ["Nb", "8h", 0.1809, 0.6809, 0.25], ["Ni", "8i", 0.1597, 0, 0.575], ["Ni", "8i", 0.3395, 0, 0.1623], ["C", "8i", 0.2506, 0, 0.8796]], "relaxed_in": "r²SCAN", "starting_structure": "a calculated one from the Materials Project"}, "ground_state": {"method": "r²SCAN", "program": "our DFT code", "energy_above_hull_meV_per_atom": 8, "magnetic_order": "antiferromagnetic", "kind_of_order_is_decided_in_this_method": false}, "notes_on_the_results": {"notes": ["By Löwdin's projections, Nb1's d orbitals hold 4.29 electrons, and dxy + dx²−y² − (dxz + dyz)/2 − dz² is +0.04, with z along the axis of Vzz; Nb2's d orbitals hold 4.24 electrons, and dxy + dx²−y² − (dxz + dyz)/2 − dz² is +0.07, with z along the axis of Vzz; Nb3's d orbitals hold 4.26 electrons, and dxy + dx²−y² − (dxz + dyz)/2 − dz² is +0.09, with z along the axis of Vzz. These counts move charge from anions to cations, so they compare only between sites with like neighbours, and to about 0.03 electron. A positive imbalance makes Vzz more positive, but uneven p orbitals, which aren't counted, often outweigh it.", "The gradient at Ni1 and Ni2 is less sure than the known error says. In our repeats of gradients over 0.3 × 10²¹ V/m² that passed our other checks, our DFT code's and VASP's sizes differed by over a quarter at 17 of 48 sites of Ni and 12 of 44 of Ir, against 4% of all others.", "At Ti1, Ti2, Ni1, Ni2 and C, a coarser mesh of k-points may change the gradient by up to a quarter, or by 0.04 × 10²¹ V/m² where it is small.", "The remaining notes are on the crystal's structure and ground state.", "The magnetic order is undecided, since the lowest states are too close to rank with confidence. DFT often gives a metal weak moments that the real one lacks, so this one's may not be real."]}, "run_times": {"this_property": ["Our DFT code, r²SCAN single point with electric field gradients, 2 runs (56 atoms, spin-polarised): 14 min (72 k-points) and 24 min (150 k-points) on 16 vCPUs (Intel Xeon).", "Our DFT code, r²SCAN single point (56 atoms, 108 k-points, spin-polarised): 34 min on 16 vCPUs (Intel Xeon).", "Together these used 19 vCPU-hours."]}}